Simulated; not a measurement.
{"formula": "LiMoF4", "space_group": "P2_1/c", "property": "band gap", "method": {"name": "HSE06, without phonons or spin–orbit coupling", "program": "dft", "known_error": "In our one test on a magnet of a 4d or 5d metal HSE06's gap was about 2 eV wider than the measured one, and in 44 magnetic insulators of 3d metals it missed by 0.7 eV on average."}, "notes": ["Excitations within a partly filled d shell can absorb light far below this gap.", "An atomic sphere holds only a third to three quarters of a 4d or 5d ion's spin.", "Coordinates of k are in the reciprocal axes of the conventional cell.", "The remaining notes are on the crystal's structure and ground state.", "The gap in r²SCAN+U may be too narrow, but a U on Mo or W can also open a gap in a crystal that is really a metal.", "r²SCAN+U can choose the wrong magnetic order, or give one to a crystal that really has none."], "values": {"band_gap_eV": 3.99, "gap_type": "indirect", "valence_top_at": "zone-boundary point k = (0.5, 0, −0.5)", "conduction_bottom_at": "zone-boundary point k = (0, 0.5, 0.5)", "least_direct_gap_eV": 4.06, "least_direct_gap_at": "zone-boundary point k = (0.5, 0, 0)", "sizes_of_the_largest_moments_within_atomic_spheres_μB": {"Mo": 1.7}}, "structure": {"cell": {"a": 5.63, "b": 4.789, "c": 5.815, "beta": 113.26}, "sites": [["Li", "2a", 0, 0, 0], ["Mo", "2d", 0.5, 0, 0.5], ["F", "4e", 0.1631, 0.2165, 0.3411], ["F", "4e", 0.3389, 0.7029, 0.6555]], "relaxed_in": "r²SCAN+U (U = 2.7 eV on Mo)", "starting_structure": "a calculated one from the Alexandria database"}, "ground_state": {"method": "r²SCAN+U", "program": "dft", "energy_above_hull_meV_per_atom": 15, "band_gap_eV": 4.21, "magnetic_order": "antiferromagnetic"}, "run_times": {"this_property": ["HSE06 single point with band energies (12 atoms, 36 k-points, bands at 8 k-points, spin-polarised): 12 s on 16 vCPUs (AMD EPYC).", "PBEsol+U single point (12 atoms, 3×3×3 k-mesh, spin-polarised): 8 s on 4 vCPUs (Intel Xeon).", "HSE06 single point (12 atoms, 36 k-points, spin-polarised): 18 s on 16 vCPUs (Intel Xeon).", "Together these used 8.5 vCPU-minutes."]}}